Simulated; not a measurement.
{"formula": "C24H34Cl2N4NiO4P2S4", "space_group": "P-1", "property": "refractive index and optical absorption", "method": {"name": "r²SCAN+rVV10 by independent particles, moved to HSE06's gap, without excitons, local fields, phonons or spin–orbit coupling", "program": "dft"}, "notes": ["The onsets rest on HSE06's gap, which is too narrow in such crystals, and leave out excitons, which lower a real edge and so take back much of that error, or reverse it. In our two tests, that gap lay 0.3 and 0.4 eV above the measured edge of absorption."], "caution": "Some of these results are doubtful; see the notes after them.", "structure": {"cell": {"a": 7.744, "b": 10.01, "c": 11.703, "alpha": 112.99, "beta": 98.85, "gamma": 98.2}, "sites": [["N", "2i", 0.1418, 0.0213, 0.8874], ["N", "2i", 0.3658, 0.8881, 0.8213], ["H", "2i", 0.0627, 0.9986, 0.396], ["H", "2i", 0.0438, 0.3554, 0.3458], ["H", "2i", 0.1152, 0.4469, 0.9139], ["H", "2i", 0.1707, 0.5303, 0.1498], ["H", "2i", 0.1759, 0.7832, 0.4085], ["H", "2i", 0.2242, 0.0248, 0.3091], ["H", "2i", 0.1999, 0.276, 0.1693], ["H", "2i", 0.293, 0.6661, 0.1129], ["H", "2i", 0.3386, 0.8082, 0.3223], ["H", "2i", 0.3505, 0.9451, 0.4768], ["H", "2i", 0.3488, 0.4659, 0.9222], ["H", "2i", 0.3457, 0.7348, 0.5761], ["H", "2i", 0.4041, 0.5472, 0.16], ["H", "2i", 0.3787, 0.6823, 0.8204], ["H", "2i", 0.3989, 0.9534, 0.7755], ["H", "2i", 0.4302, 0.1759, 0.0848], ["H", "2i", 0.4974, 0.3433, 0.6], ["Ni", "1a", 0, 0, 0], ["C", "2i", 0.145, 0.9433, 0.3321], ["C", "2i", 0.1774, 0.3357, 0.3622], ["C", "2i", 0.242, 0.4448, 0.9683], ["C", "2i", 0.2596, 0.8645, 0.3879], ["C", "2i", 0.2388, 0.9193, 0.8846], ["C", "2i", 0.2629, 0.3542, 0.4823], ["C", "2i", 0.2661, 0.2913, 0.2636], ["C", "2i", 0.2794, 0.5532, 0.1061], ["C", "2i", 0.4333, 0.3279, 0.5054], ["C", "2i", 0.4378, 0.2652, 0.2841], ["C", "2i", 0.47, 0.7795, 0.8249], ["C", "2i", 0.4798, 0.7161, 0.5943], ["P", "2i", 0.1669, 0.1522, 0.8353], ["O", "2i", 0.028, 0.8323, 0.2126], ["O", "2i", 0.2306, 0.2974, 0.9652], ["S", "2i", 0.1723, 0.8369, 0.98], ["S", "2i", 0.3181, 0.1303, 0.7144], ["Cl", "2i", 0.1544, 0.4135, 0.6071]], "relaxed_in": "r²SCAN+rVV10", "starting_structure": "a measured one from the Crystallography Open Database"}, "values": {"refractive_index_at_long_wavelengths": 1.7, "electronic_permittivity": 2.88, "refractive_index_at_589_nm": 1.72, "refractive_index_at_589_nm_by_polarisation": {"at 49° from b": 1.59, "at 42° from b": 1.72, "at 37° from a": 1.85}, "birefringence_at_long_wavelengths": 0.234, "birefringence_at_589_nm": 0.256, "abbe_number": 36, "onset_of_direct_absorption_at_1_per_μm_eV": 4.97, "onset_above_band_gap_eV": 1.12, "onset_of_direct_absorption_at_10_per_μm_eV": 5.2, "direct_absorption_at_589_nm_per_μm": 0, "efficiency_of_an_ideal_solar_cell_0.5_μm_thick_by_direct_absorption_percent": 0.0}, "ground_state": {"method": "r²SCAN+rVV10", "program": "dft", "energy_above_hull_meV_per_atom": 208, "magnetic_order": "none"}, "notes_on_the_results": {"notes": ["The shift to HSE06's gap, of 2.03 eV, is probably set by d or f levels. It would then be false for the other transitions, and this spectrum far from the real one.", "Every transition is moved up by 2.03 eV, which makes the least direct gap 3.87 eV, as in HSE06. The band gap in HSE06 is 3.85 eV, and without phonons nothing is absorbed between the two.", "The transition across r²SCAN+rVV10's least direct gap, at Γ, is forbidden or nearly so: its Kane energy 2|p|²/m is under 0.01 eV. The first transition at that point whose mean Kane energy is 1 eV or more lies 2.20 eV higher.", "Direct absorption that is under 1 per μm, but can still matter in a thick piece, begins at the least direct gap of 3.87 eV.", "The polarisations' onsets lie close together: their spread, from where one reaches 1 per μm to where all do, is 0.06 eV.", "Up to 11 eV, the mean ε₂, smoothed by 0.1 eV, has 5 peaks, of which the lowest in energy and the most prominent are 1.9 at 5.3 eV, 1.6 at 6.0 eV, 4.1 at 6.8 eV and 4.4 at 7.5 eV.", "The shift exceeds the gap that it corrects, so the strength of the absorption near the edge is uncertain.", "If this gap lies between the filled and the empty d levels of Ni, HSE06 may overstate it, since in pyrite it sets such levels over 1 eV farther apart than GW does (Zhang and Jiang, 2021, Front. Chem. 9, 747972). The onsets would then be too high, and the index too low.", "The remaining notes are on the crystal's structure and ground state.", "In our tests on crystals of molecules, so narrow a gap in r²SCAN+rVV10 was typically 40 to 50% narrower than HSE06's."], "on_the_method": {"known_error": "In our test on pyrite, in which so large a shift was set by d levels, this method put the edge of absorption over 1 eV too high."}}, "run_times": {"this_property": ["HSE06 single point with band energies (75 atoms, 12 k-points, bands at 7 k-points): 92 s on 32 vCPUs (Intel Xeon).", "r²SCAN+rVV10 single point with independent-particle optics (75 atoms, 36 k-points, 314 bands, k·p interpolation between the k-points): 2.3 min on 16 vCPUs (Intel Xeon).", "r²SCAN+rVV10 single point with independent-particle optics (75 atoms, 36 k-points, 1 k-point for the optics, 104 empty bands): 1.7 min on 16 vCPUs (Intel Xeon).", "Together these used 1.9 vCPU-hours."]}}